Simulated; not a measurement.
{"film": "amorphous Ga–Zn oxide (Ga:Zn = 1:5)", "defect": "an oxygen vacancy", "method": "Plane-wave PAW DFT in VASP 6.6.1, with the potentials In_d, Ga_d_GW, Zn, O and H, at 450 eV, in a periodic amorphous cell of about 72 metal atoms, made self-consistent at the one k-point (¼, ¼, ¼). Each run begins with a rough one in PBEsol, which in a charged cell gives a BRMIX warning, as it starts from neutral atoms. Every run is a single point at a structure that r²SCAN relaxed in our DFT code, in a cell that a learned potential had quenched. A defect's structure is a minimum from a search about one site. It needn't be the lowest there, nor its charge the stable one. The cell has one defect for about 100 O, and a uniform background cancels any charge. Its O are matched to the perfect film's by the least movement, which also names any vacant site, and a distance from the defect is from the nearest of that site and its H. r²SCAN and LAK are meta-GGAs, and HSE06 is a screened hybrid. A shift is a core electron's binding energy, as XPS sees it, less its element's mean in the perfect cell. An initial-state shift has no hole, and is that of the depth of r²SCAN's 1s level, for the metals too. A shift with the hole comes from the cost in total energy of taking an electron from one atom's O 1s, In 3d, Ga 2p or Zn 2p shell and out of the cell, while the valence electrons relax, without spin, and the atoms and the other core electrons are held. That cost less the 1s level's depth is set against its mean over eight O, or two atoms of that metal, drawn at random from the perfect cell, and the difference is added to the initial-state shift. A defect's cell is aligned with the perfect one on the levels of the half of the atoms that lie furthest from the defect. The atoms described are any hydroxyl's O, the nearest metal to any H on metal and, where electrons are trapped, the nearby metal or pair of metals whose spheres gain most s electrons in r²SCAN. Beside an H, those must also match the metals that hold the electrons in our DFT code. If that leaves no O or no metal, the most changed one is added, which is that within 4 Å whose 1s level the defect moves most, up or down. In, Ga and Zn count as bonded to O within 2.65, 2.35 and 2.5 Å, and to H within 2.45, 2.2 and 2.25, and H to O within 1.3.", "film's_making": "The film is modelled by 7 cubic, periodic and stoichiometric cells of 150 atoms, with no surface and no hydrogen of their own. A learned potential cooled each from a melt, at 30 K/ps from 1,900 to 700 K, at no pressure. Most compositions were cooled more slowly, but those like this one then tend to crystallise. 1 more of this film's cells was dropped for beginning to crystallise. r²SCAN relaxed the cells to zero pressure, though a cube keeps a shear stress of about 1 GPa, and aged them: it put a vacancy (neutral, and +2) or a proton at each O, or a hydride beside each metal atom, relaxed, undid that and relaxed again, and kept any form that was over 0.04 eV lower with no O–O or metal–metal bond. A wider search can still find lower ones. A sputtered or ALD film isn't made so, and its structure may differ.", "known_errors": "An initial-state shift can have the wrong sign beside a defect: in our first 450 or so defects, r²SCAN's hole added 0.4 to 1.0 eV at a hydroxyl, and took 0.3 to 1.0 eV from a metal with trapped electrons, 0.2 ± 0.1 from a hydride's metal and 0.1 ± 0.2 from an O beside a vacancy. Beside a charged defect that was alone, with no free carriers, the shifts would be roughly 0.2 eV higher for each positive charge and lower for each negative one, which can be 100% of them, and that isn't added. The few drawn atoms leave the zero of the shifts with a hole unsure by about 0.04 eV, or 8% of a shift of 0.5 eV. In five defects' cells, a cutoff of 600 eV or four k-points moved r²SCAN's shifts by at most 0.01 eV, or 2% of their mean size. Between gases, such shifts were within about 5% of those of PySCF with all electrons, though each metal had only two or three gases. No larger cell was tried, and no second code has repeated a film.", "lab_check": "Against hydroxyls' measured O 1s shifts in eight crystalline hydroxides and oxyhydroxides, r²SCAN's were 14% (0.16 eV) off on average, mostly too small, which passes our bar of 25%. LAK's and HSE06's were 12% off. In amorphous InGaZnO₄, ZnGa₂O₄ and ZnAl₂O₄, seven separations of O 1s from a metal's line, less the same in that metal's own oxide, were 92% (0.23 eV) off in r²SCAN, which misses that bar, though the sources themselves scatter by 0.1 to 0.3 eV. The shifts of metal–metal bonds in GaSe and InSe had the right sign and were 33% too small, but are too few for a test. No shift at a vacancy or a hydride was checked.", "series": "XPS shifts: oxygen vacancies in amorphous Ga–Zn oxide (Ga:Zn = 1:5)", "cell": {"name": "cell 7, site 147", "atoms_with_no_defect": "Ga12 Zn60 O78", "side_Å": 12.29, "film's_density_g/cm³": 5.27}, "charge": "0", "metals_about_the_vacant_site_in_the_perfect_film": "Zn4", "atoms_within_4_Å_of_the_defect_or_described_below,_by_their_numbers_in_this_cell,_xyz_in_Å": "the vacant site: 0.00 0.00 0.00; Zn 68: 0.71 0.10 1.05; Zn 35: 0.62 -1.14 -1.17; Zn 61: -0.02 1.39 -1.09; O 93: -0.69 0.91 2.32; O 142: 0.53 -1.42 2.42; Zn 46: -2.28 -0.01 1.82; O 109: 2.22 1.45 1.24; O 147: -0.28 -0.71 -3.00; O 101: -1.80 1.62 -2.05; O 112: -0.45 -2.90 -1.31; O 128: -2.41 -1.82 1.10; O 73: 1.28 1.54 -2.62; O 135: -0.05 3.29 -0.45; O 102: 2.41 -1.63 -1.84; Zn 64: -0.87 -2.72 1.95; Zn 38: -2.28 -2.60 -0.64; Zn 34: -2.19 -0.13 -2.85; Zn 71: 1.55 3.33 0.70; Zn 47: -0.05 -0.18 3.84; Zn 55: -3.36 1.68 -0.85; O 79: -3.67 1.09 1.04; Zn 42: 3.86 0.90 0.40", "atoms": [{"line": "O 1s of atom 142", "is": "the most changed O within 4 Å", "neighbours_(and_how_many_O_each_metal_has)": "Zn at 1.94 Å (4 O), Zn at 1.97 Å (4 O), Zn at 1.98 Å (4 O), Zn at 2.05 Å (3 O)", "from_the_defect_Å": 2.85, "in_the_perfect_film": "Zn at 1.94 Å (4 O), Zn at 1.96 Å (4 O), Zn at 1.97 Å (4 O), Zn at 1.99 Å (4 O)", "moved_from_there_Å": 0.12, "initial-state_shift_in_r²SCAN_eV": -0.33, "of_which_the_change_from_the_perfect_film_eV": -0.39, "shift_with_the_hole_eV": {"r²SCAN": -0.44, "LAK": -0.45, "HSE06": -0.48}}, {"line": "Zn 2p of atom 68", "is": "a metal with a share of the trapped electrons", "neighbours": "O at 2.03, 2.05 and 2.05 Å; nearest metal Zn at 2.54 Å", "from_the_defect_Å": 1.27, "in_the_perfect_film": "O at 1.96, 1.96, 2.03 and 2.14 Å; nearest metal Zn at 2.88 Å", "moved_from_there_Å": 0.94, "s_electrons_gained_in_r²SCAN": 0.08, "initial-state_shift_in_r²SCAN_eV": 0.48, "of_which_the_change_from_the_perfect_film_eV": 0.34, "shift_with_the_hole_eV": {"r²SCAN": -0.16, "LAK": -0.22, "HSE06": -0.23}}, {"line": "Zn 2p of atom 35", "is": "a metal with a share of the trapped electrons", "neighbours": "O at 1.98, 2.07 and 2.09 Å; nearest metal Zn at 2.54 Å", "from_the_defect_Å": 1.74, "in_the_perfect_film": "O at 1.94, 1.96, 2.00 and 2.00 Å; nearest metal Zn at 2.93 Å", "moved_from_there_Å": 0.35, "s_electrons_gained_in_r²SCAN": 0.06, "initial-state_shift_in_r²SCAN_eV": 0.48, "of_which_the_change_from_the_perfect_film_eV": 0.78, "shift_with_the_hole_eV": {"r²SCAN": -0.12, "LAK": -0.17, "HSE06": -0.17}}], "other_atoms_within_4_Å": {"columns": "the atom (and its neighbours), its distance from the defect in Å, its initial-state shift in r²SCAN, and the change in that from the perfect film, in eV", "rows": ["Zn 61 (3 O, was 4 O) 1.77 0.47 0.71", "O 93 (Zn4) 2.59 -0.19 -0.32", "Zn 46 (4 O) 2.92 -0.25 -0.18", "O 109 (Zn4) 2.93 -0.24 -0.07", "O 147 (GaZn3, was GaZn2) 3.10 -0.16 0.22", "O 101 (Zn4) 3.17 0.20 -0.07", "O 112 (Zn4) 3.21 -0.05 -0.01", "O 128 (Zn4) 3.22 -0.28 -0.20", "O 73 (GaZn2) 3.30 -0.21 0.01", "O 135 (Zn4) 3.33 -0.04 -0.09", "O 102 (GaZn2) 3.44 -0.25 0.03", "Zn 64 (4 O) 3.46 -0.50 -0.14", "Zn 38 (4 O) 3.52 -0.22 -0.01", "Zn 34 (4 O) 3.60 0.08 0.02", "Zn 71 (4 O) 3.75 -0.23 -0.15", "Zn 47 (4 O) 3.85 -0.06 0.06", "Zn 55 (4 O) 3.85 -0.15 0.01", "O 79 (Zn4) 3.97 -0.07 0.01", "Zn 42 (4 O) 3.98 -0.20 -0.19"]}, "initial-state_shifts_in_r²SCAN_of_the_cell's_77_O": {"mean_change_from_the_perfect_film_of_the_11_within_4_Å_eV": -0.08, "greatest_eV": {"here": 0.93, "at_the_same_sites_in_the_perfect_film": 0.79}, "number_over_+0.8_eV": {"here": 2, "at_the_same_sites_in_the_perfect_film": 0}}, "mean_seconds_for_one_hole_on_16_vCPUs,_with_the_last_two_starting_from_r²SCAN's_orbitals": {"the start in PBEsol": 228, "r²SCAN": 273, "LAK": 322, "HSE06": 2439}, "run_times": ["r²SCAN ground state, with core levels and field gradients, in VASP, 2 runs (149 to 150 atoms): 409 to 501 s each on 16 vCPUs (AMD EPYC, Intel Xeon).", "single points with a core hole in r²SCAN, then LAK, then HSE06, in VASP, 3 runs (149 atoms): 3,101 to 3,354 s each on 16 vCPUs (AMD EPYC, Intel Xeon).", "LAK ground state, with core levels and field gradients, in VASP (149 atoms): 514 s on 16 vCPUs (Intel Xeon).", "HSE06 ground state, with core levels and field gradients, in VASP (149 atoms): 1,913 s on 16 vCPUs (AMD EPYC)."]}